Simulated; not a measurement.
{"formula": "Cr3C2", "space_group": "Pnma", "property": "electric field gradients and quadrupole couplings", "method": {"name": "r²SCAN", "program": "dft", "known_error": "In our tests on 74 crystals, none a known magnet or with a U, 83 quadrupole couplings lay typically 10% from the measured ones, but small ones can be far off, and in four salts with nearly degenerate d orbitals Fe's Mössbauer splittings were mostly 1.6 to 3 times too large."}, "notes": ["The gradients are for atoms at rest. Vzz is the tensor's principal value of largest size. A coupling is the size of eQVzz/h, for the isotope's tabulated quadrupole moment Q (Stone, IAEA, INDC(NDS)-0833, 2021). A site's number counts its element's sites in the structure's order.", "The gradients are those of the magnetic state, whose order, uneven filling of the orbitals or slight distortion can give a site a gradient or an asymmetry that the structure's symmetry forbids. Where it makes a site's atoms differ, the largest is given. An NQR line leaves out the hyperfine field of that order, which would split it.", "The remaining notes are on the crystal's structure and ground state.", "r²SCAN can give a metal moments that are too large, or that the real one lacks, and can choose the wrong order."], "caution": "Some of these results are doubtful; see the notes after them.", "structure": {"cell": {"a": 5.543, "b": 2.795, "c": 11.504}, "sites": [["Cr", "4c", 0.0233, 0.25, 0.0971], ["Cr", "4c", 0.181, 0.25, 0.7269], ["Cr", "4c", 0.3674, 0.25, 0.9303], ["C", "4c", 0.0982, 0.25, 0.294], ["C", "4c", 0.2338, 0.25, 0.5461]], "relaxed_in": "r²SCAN", "starting_structure": "a measured one from the Crystallography Open Database"}, "values": {"sites": {"Cr1": {"Vzz_1e21_V_per_m2": 2.31, "asymmetry": 0.48, "Vzz_axis": "at 82° to its shortest bond (to C)", "isotope": "53Cr", "quadrupole_coupling_size_MHz": 8.37, "highest_NQR_line_MHz": 4.34}, "Cr2": {"Vzz_1e21_V_per_m2": -4.21, "asymmetry": 0.95, "Vzz_axis": "at 55° to its shortest bond (to C)", "isotope": "53Cr", "quadrupole_coupling_size_MHz": 15.3, "highest_NQR_line_MHz": 8.72}, "Cr3": {"Vzz_1e21_V_per_m2": 2.5, "asymmetry": 0.98, "isotope": "53Cr", "quadrupole_coupling_size_MHz": 9.06, "highest_NQR_line_MHz": 5.2}, "C1": {"Vzz_1e21_V_per_m2": 0.92, "asymmetry": 0.07}, "C2": {"Vzz_1e21_V_per_m2": 0.79, "asymmetry": 0.38}}}, "ground_state": {"method": "r²SCAN", "program": "dft", "energy_above_hull_meV_per_atom": 0, "magnetic_order": "antiferromagnetic"}, "notes_on_the_results": {"notes": ["By Löwdin's projections, Cr1's d orbitals hold 5.03 electrons, and dxy + dx²−y² − (dxz + dyz)/2 − dz² is +0.02, with z along the axis of Vzz; Cr2's d orbitals hold 5.07 electrons, and dxy + dx²−y² − (dxz + dyz)/2 − dz² is −0.16, with z along the axis of Vzz; Cr3's d orbitals hold 5.06 electrons, and dxy + dx²−y² − (dxz + dyz)/2 − dz² is +0.09, with z along the axis of Vzz. These counts move charge from anions to cations, so they compare only between sites with like neighbours, and to about 0.03 electron. A positive imbalance makes Vzz more positive, but uneven p orbitals, which aren't counted, often outweigh it.", "At C1 and C2, a coarser mesh of k-points may change the gradient by up to a quarter, or by 0.04 × 10²¹ V/m² where it is small.", "Where the asymmetry is near 1, Vzz's sign and axis say little.", "The remaining notes are on the crystal's structure and ground state.", "Learned potentials relaxed some other structures of this formula and put them higher, and DFT didn't calculate them, so one may still be lower."]}, "run_times": {"this_property": ["r²SCAN single point with electric field gradients, 2 runs (20 atoms, spin-polarised): 2.3 min (504 k-points) and 3.9 min (1,024 k-points) on 16 vCPUs (AMD EPYC).", "r²SCAN single point (20 atoms, 504 k-points, spin-polarised): 3.6 min on 16 vCPUs (Intel Xeon).", "Together these used 2.6 vCPU-hours."]}}